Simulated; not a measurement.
{"formula": "CaV4O8", "space_group": "Cm", "property": "dielectric response", "method": {"name": "r²SCAN+U (U = 1 eV on V) finite displacements for the vibrations and the Born charges, by forces and Berry phases, and HSE06 perturbation theory for the electronic permittivity, at 0 K, in its magnetic order", "program": "dft", "known_error": "In our tests of this method on magnetic insulators in which HSE06 gave a value, most of them with a U, the electronic permittivity was typically 5% from the measured one (12 crystals, whose mean errors reached 10%), and the static one typically 7% (15, many measured at room temperature, whose mean errors reached 21%)."}, "notes": ["Perturbation theory here doesn't take r²SCAN with spin, so the electronic permittivity is HSE06's, on the same structure.", "The indices and the reflectance, at normal incidence, hold well below the gap and above the vibrations, and the polarisability is by Clausius and Mossotti's relation. A single permittivity is a mean over directions, and the single index and the reflectance follow from the mean electronic permittivity. The principal indices are listed lowest first, and the birefringence is their spread.", "Tensors have x along a and y in the plane of a and b, and a Born tensor is that of the atom at its site's listed position, with a row for each direction of the field. An element's sites are numbered in the structure's order.", "The listed frequencies are harmonic, at Γ and transverse, with each degenerate set given once. Stability away from Γ wasn't calculated.", "The static permittivity is for a cell that keeps its shape, so it leaves out any part from a piezoelectric strain.", "The remaining notes are on the crystal's structure and ground state.", "In our tests on oxides, the gap in r²SCAN with a U missed measured ones by 0.5 eV on average, and was about as often too wide as too narrow.", "r²SCAN+U can choose the wrong magnetic order, or give one to a crystal that really has none."], "caution": "Some of these results are doubtful; see the notes after them.", "structure": {"cell": {"a": 13.372, "b": 3.05, "c": 9.627, "beta": 132.2}, "sites": [["Ca", "2a", 0, 0, 0], ["V", "2a", 0.0711, 0, 0.7315], ["V", "2a", 0.2614, 0, 0.4063], ["V", "2a", 0.576, 0, 0.421], ["V", "2a", 0.7708, 0, 0.0886], ["O", "2a", 0.2099, 0, 0.5372], ["O", "2a", 0.2714, 0, 0.9575], ["O", "2a", 0.2433, 0, 0.1955], ["O", "2a", 0.5843, 0, 0.6204], ["O", "2a", 0.5657, 0, 0.8818], ["O", "2a", 0.6105, 0, 0.247], ["O", "2a", 0.8758, 0, 0.529], ["O", "2a", 0.9507, 0, 0.282]], "relaxed_in": "r²SCAN+U (U = 1 eV on V)", "starting_structure": "a calculated one from the Materials Project"}, "values": {"static_permittivity": 21.3, "electronic_permittivity": 6.44, "ionic_permittivity": 14.8, "refractive_index": 2.54, "principal_refractive_indices": [2.337, 2.528, 2.735], "birefringence": 0.398, "reflectance_below_the_gap": 0.189, "electronic_polarisability_Å3_per_formula_unit": 22.4, "static_permittivity_tensor": [[19.3, 0, 0.3], [0, 25.1, 0], [0.3, 0, 19.4]], "electronic_permittivity_tensor": [[6.28, 0, 0.99], [0, 6.39, 0], [0.99, 0, 6.66]], "born_charges_e": [{"site": "Ca", "mean": 2.64, "tensor": [[2.82, 0, -0.62], [0, 2.33, 0], [-0.26, 0, 2.78]]}, {"site": "V1", "mean": 3.92, "tensor": [[1.8, 0, 1.49], [0, 4.03, 0], [0.75, 0, 5.92]]}, {"site": "V2", "mean": 4.92, "tensor": [[7.44, 0, -2.92], [0, 5.29, 0], [0.36, 0, 2.03]]}, {"site": "V3", "mean": 2.45, "tensor": [[3.11, 0, -0.36], [0, 2.28, 0], [-1.4, 0, 1.97]]}, {"site": "V4", "mean": 3.62, "tensor": [[2.59, 0, -1.1], [0, 4.34, 0], [-0.4, 0, 3.93]]}, {"site": "O1", "mean": -2.32, "tensor": [[-4.51, 0, 0.68], [0, -1.39, 0], [-0.59, 0, -1.06]]}, {"site": "O2", "mean": -1.93, "tensor": [[-1.16, 0, -0.07], [0, -0.47, 0], [-0.2, 0, -4.17]]}, {"site": "O3", "mean": -2.98, "tensor": [[-3.66, 0, 2.93], [0, -3.77, 0], [0.12, 0, -1.51]]}, {"site": "O4", "mean": -2.07, "tensor": [[-0.55, 0, -0.06], [0, -2.65, 0], [1.27, 0, -3.0]]}, {"site": "O5", "mean": -3.19, "tensor": [[-2.31, 0, -0.52], [0, -2.61, 0], [-0.07, 0, -4.65]]}, {"site": "O6", "mean": -2.28, "tensor": [[-3.1, 0, 1.08], [0, -2.23, 0], [-0.31, 0, -1.5]]}, {"site": "O7", "mean": -2.5, "tensor": [[-2.61, 0, -1.38], [0, -3.23, 0], [-0.72, 0, -1.67]]}, {"site": "O8", "mean": -0.28, "tensor": [[0.15, 0, 0.84], [0, -1.92, 0], [1.45, 0, 0.92]]}], "infrared_active_frequencies_cm-1": [106, 128, 141, 153, 156, 157, 182, 204, 226, 271, 295, 300, 303, 313, 342, 358, 364, 392, 395, 398, 407, 424, 429, 435, 453, 456, 474, 475, 516, 523, 538, 576, 615, 627, 685, 710], "permittivity_that_each_adds": [1.48, 0.08, 0.04, 0.86, 1.19, 0.02, 0.18, 0.31, 0.02, 0.34, 0.44, 1.51, 0.92, 0.22, 0.61, 0.93, 0.04, 0.05, 0.25, 0.01, 1.45, 0.52, 0.02, 0.02, 0.19, 1.29, 0.31, 0.51, 0.16, 0.1, 0.14, 0.09, 0.01, 0.48, 0.03, 0.01], "other_optical_frequencies_cm-1": [], "highest_polar_longitudinal_frequency_cm-1": 792}, "ground_state": {"method": "r²SCAN+U", "program": "dft", "energy_above_hull_meV_per_atom": 99, "magnetic_order": "antiferromagnetic", "kind_of_order_is_decided_in_this_method": false}, "notes_on_the_results": {"notes": ["For one entry of the Born tensor of the site O2, r²SCAN+U gives −0.47 e and HSE06 gives −2.59 e. So large a difference is rare in our runs, and either calculation's Born charges may be far off, as may any figure that rests on them.", "Of the 14.8 that the ions add to the mean permittivity, 1.51 comes from the vibration at 300 cm⁻¹ (kinetic energy 86% O), 1.48 from that at 106 cm⁻¹ (69% V, 19% Ca and 13% O) and 1.45 from that at 407 cm⁻¹ (76% O and 24% V). The polar vibrations' mean frequency, weighted by what each adds and taken over inverse squares, is 216 cm⁻¹.", "The lowest optical vibration's kinetic energy is 69% V, 19% Ca and 13% O, and the highest one's 94% O.", "Where the gap without exact exchange is narrow or closed, as it is here, HSE06's electronic permittivity can be far off.", "For comparison, the crystal was relaxed again and calculated wholly in PBEsol, with a U of 2.4 eV on V. Its volume there is 0.4% larger. Its gap on the k-mesh is then 0.39 eV. That gives a mean electronic permittivity of 10.10 and a static one of 23.3, with the lowest vibration at 110 cm⁻¹. That relaxation, and any run in PBEsol with phonons or Berry phases, count in this record's times, but not in its values.", "The remaining notes are on the crystal's structure and ground state.", "The crystal's relaxation moved far from the starting structure."]}, "run_times": {"this_property": ["r²SCAN+U finite-difference Γ-point phonons with their ground state (26 atoms, 150 k-points, spin-polarised): 3.3 h on 16 vCPUs (AMD EPYC).", "r²SCAN+U single point with Berry-phase polarisation, 53 runs (26 atoms, 432 k-points, spin-polarised): 6.2 to 18 min each on 32 vCPUs (AMD EPYC), summing to 9.5 h.", "HSE06 single point (26 atoms, 48 k-points, spin-polarised): 25 min on 16 vCPUs (AMD EPYC).", "HSE06 DFPT permittivity and Born charges with their ground state (26 atoms, 48 k-points, spin-polarised): 2.6 h on 32 vCPUs (AMD EPYC).", "PBEsol+U single point, 2 runs (26 atoms, 48 k-points, spin-polarised): 28 to 32 s each on 4 vCPUs (AMD EPYC).", "PBEsol+U single point, 2 runs (26 atoms, spin-polarised): 43 s (144 k-points) and 49 s (160 k-points) on 16 vCPUs (AMD EPYC).", "PBEsol+U search for the lowest filling of the orbitals (26 atoms, 12 k-points, spin-polarised, light settings): 81 s on 4 vCPUs (AMD EPYC).", "PBEsol+U relaxation (26 atoms, 80 k-points, spin-polarised, 10 steps): 62 s on 16 vCPUs (AMD EPYC).", "PBEsol+U single point with band energies, 2 runs (26 atoms, 144 k-points, spin-polarised): 39 s (bands at 30 k-points) and 84 s (bands at 115 k-points) on 16 vCPUs (AMD EPYC).", "PBEsol+U DFPT Γ-point phonons, permittivity and Born charges with their ground state (26 atoms, 144 k-points, further k-points of its own for the field's response, spin-polarised): 17 min on 16 vCPUs (AMD EPYC).", "Together these used 452 vCPU-hours."]}}